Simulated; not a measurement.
{"material": "amorphous SiO₂/largely crystalline HfO₂ with an oxide layer of 75% Ce and 25% Sc", "family": "dipole layers between amorphous silica and largely crystalline hafnia", "design": {"dopant": "Ce", "codopant": "Sc", "share": 25}, "added_cations_1e14_per_cm2": {"Ce": 5.44, "Sc": 1.81}, "method": "Learned potentials made this structure. NEP89 quenched the two films, and PET-MAD relaxed them, and then, with every mass set to 25 u, melted the middle of the stack at 5000 K, held it at 3200 K for 4.5 ps, cooled it to 1400 K in 9 ps and then to 100 K, and relaxed it. r²SCAN at 500 eV (PAW, Γ point, dipole correction) then relaxed it for up to 12 steps, towards 0.12 eV/Å. Atoms tagged 0 stayed where the potentials put them, and those tagged 2 moved as one body. The undoped stacks' and crystalline oxides' values were calculated beforehand in the DFT code, with the same PAW files. A threshold shift is the vacuum step of a blank, which is the same stack with a layer of HfO₂, less this stack's.", "check_against_measurements": "This method missed its check: for six elements, differences between mean shifts were 0.32 V off, where 0.25 was allowed and predicting no change gives 0.44. That supports a large change's direction, and not its size. The other quantities are unchecked. No measured shift was compared for Ce. Measured with Sc alone, in other stacks: −0.05 V for a whole film of its oxide, with fixed charge taken out (Adachi et al., ECS Transactions 11(4), 157, 2007).", "limits": "There is no silicon channel, gate metal or fixed charge, and the layer was put at the interface by hand. The potentials have no explicit long-range electrostatics. PET-MAD's energies favour large dipoles more than r²SCAN's do, so it probably exaggerates differences between layers. The slab's free faces can set its gap. The melt's height is fixed by an assumed volume for each oxide, which the added thickness mostly repeats.", "note": "This is one small glass. Its step scatters from glass to glass by 0.6 to 1.2 V, depending on the layer, so only the mean of many is a prediction. A state's shares are as the DFT code divides it among the atoms, and another division would give other shares.", "zero_of_the_shifts": "The blank only adds HfO₂ to HfO₂, which should shift nothing, yet its vacuum step lies 0.26 ± 0.05 V from that of the stack with no layer, for an unknown cause. So the zero of these shifts is unsure by about that much, and those from the blank were mostly more negative than the measured ones.", "threshold_shift_of_all_cells_V": {"mean": -0.376, "standard_error": 0.057, "cells": 125, "mean_from_the_stack_with_no_layer": -0.111}, "r2SCAN": {"vacuum_step_hafnia_less_silica_eV": -0.087, "slab_gap_eV": 0.891, "highest_filled_state_shares": {"O": 0.95, "Si": 0.0, "Hf": 0.04, "Ce": 0.0, "Sc": 0.0}, "lowest_empty_state_shares": {"O": 0.03, "Si": 0.0, "Hf": 0.0, "Ce": 0.97, "Sc": 0.0}, "threshold_shift_V": -1.328, "largest_force_left_eV_per_angstrom": 0.104, "dopants": {"Ce": {"effective_coordination_number": 3.48, "oxygen_bond_angstrom": 2.087, "share_of_its_oxygens_on_Si": 0.6, "share_of_its_oxygens_on_Hf": 0.2}, "Sc": {"effective_coordination_number": 4.94, "oxygen_bond_angstrom": 2.073, "share_of_its_oxygens_on_Si": 0.2, "share_of_its_oxygens_on_Hf": 0.7}}, "Si_O_Si_bridges": 39, "oxygens_on_one_Si": 18, "O_O_bonds": 0}, "structure_from_the_learned_potentials": {"cell_angstrom": [10.5, 10.5, 29.0], "elements": "O O O O O Si Si O Si Si Si O Si Si O O O Si O Si Si O O Si Si Si O O O O O Si O O O O O O O O Si O O O Si O O O O O O O O Si O O O Si Si O Si Si Si O Si O Si O O O O O Hf O O O Hf O Hf O O O O O O O Hf O O O Hf Hf O O O O Hf O O O O O O Hf Hf O Hf O Hf O O Hf O O Hf Hf O O Hf O Hf O Hf O Hf O Hf O O Hf O Hf O O Hf O O O O O O O Hf Hf O O O O Ce O Ce Sc O Ce O Sc O O O Ce O O O O O Ce Ce", "tags": "10101100000011110010110100110001001100111010000101011100101101001011011021122222121211221221222121211111111222211122211221121112221212122121121111111111111111111111111", "positions_angstrom": [[2.333, 5.184, 10.203], [6.463, 9.793, 5.113], [0.325, 5.645, 16.231], [7.145, 3.904, 5.494], [7.043, 5.952, 9.941], [9.352, 0.76, 8.879], [5.062, 9.721, 5.951], [4.737, 3.018, 6.037], [2.286, 0.317, 6.031], [1.471, 7.931, 7.3], [6.609, 5.971, 8.386], [3.157, 4.156, 7.767], [2.234, 8.172, 12.303], [0.419, 4.134, 15.54], [1.198, 8.105, 8.877], [6.574, 4.306, 18.169], [5.326, 6.929, 8.012], [5.747, 4.28, 6.229], [10.428, 2.802, 16.376], [3.699, 2.698, 7.227], [0.112, 8.509, 10.005], [3.431, 10.458, 9.883], [3.79, 0.089, 5.395], [3.172, 4.696, 14.443], [8.681, 3.822, 6.062], [6.807, 9.943, 8.38], [9.413, 7.392, 10.033], [4.759, 1.731, 11.048], [4.597, 8.189, 5.842], [6.177, 4.528, 7.78], [0.676, 4.201, 8.406], [3.678, 1.531, 9.81], [8.748, 3.639, 7.682], [8.982, 10.395, 5.174], [7.576, 2.366, 14.495], [6.343, 9.292, 9.782], [1.889, 9.407, 6.742], [8.011, 6.479, 7.666], [9.755, 2.169, 9.572], [7.705, 0.773, 8.814], [2.153, 4.05, 9.085], [4.516, 2.015, 8.446], [4.518, 3.809, 14.481], [9.978, 0.842, 7.39], [9.97, 1.032, 5.774], [5.452, 10.163, 7.49], [8.366, 7.775, 5.351], [1.369, 7.508, 17.915], [2.732, 6.909, 7.048], [9.927, 9.971, 9.682], [0.962, 0.732, 5.167], [4.781, 4.841, 11.032], [7.032, 7.855, 14.299], [3.377, 5.545, 11.426], [9.45, 2.54, 5.415], [2.49, 1.681, 6.904], [0.241, 0.263, 14.315], [7.912, 9.303, 5.692], [9.844, 9.642, 15.085], [7.515, 2.673, 11.768], [9.066, 6.73, 6.406], [8.6, 6.107, 10.588], [4.341, 6.862, 6.702], [4.889, 5.607, 5.797], [6.772, 9.388, 14.713], [9.337, 5.275, 5.724], [9.753, 3.665, 8.952], [5.986, 10.204, 13.502], [0.046, 7.358, 6.736], [2.417, 2.582, 9.778], [9.203, 4.677, 10.074], [7.828, 9.237, 7.326], [9.599, 9.428, 22.347], [1.559, 5.994, 19.974], [9.396, 0.779, 18.315], [0.212, 0.678, 22.067], [6.93, 7.678, 23.438], [5.779, 2.428, 23.877], [4.34, 2.426, 22.357], [2.971, 9.42, 23.82], [6.85, 9.692, 19.283], [0.527, 5.929, 23.883], [6.793, 5.945, 20.074], [5.78, 5.932, 23.877], [0.252, 2.412, 12.161], [9.362, 2.513, 20.226], [6.931, 4.179, 23.443], [2.97, 5.923, 23.831], [4.087, 9.366, 20.152], [0.212, 4.177, 22.07], [9.596, 2.429, 22.35], [2.692, 7.731, 19.676], [2.934, 0.677, 21.872], [5.459, 4.176, 22.061], [2.971, 2.419, 23.836], [3.452, 1.254, 15.195], [9.598, 5.929, 22.346], [4.09, 2.437, 20.201], [0.527, 2.426, 23.887], [3.342, 7.203, 11.478], [6.852, 2.294, 19.656], [1.58, 9.46, 19.747], [7.48, 5.352, 15.656], [5.254, 2.573, 18.444], [0.14, 5.919, 18.469], [4.069, 7.603, 18.164], [1.757, 7.4, 15.672], [5.461, 7.675, 22.052], [4.342, 5.924, 22.357], [2.937, 7.664, 21.871], [8.218, 2.432, 23.815], [7.932, 7.705, 19.662], [1.645, 0.963, 17.919], [4.083, 5.946, 20.226], [1.679, 7.674, 23.456], [1.678, 4.173, 23.463], [8.187, 4.178, 21.858], [1.273, 4.176, 18.285], [5.346, 5.941, 18.636], [8.187, 0.682, 21.858], [6.928, 0.679, 23.44], [9.329, 5.877, 20.174], [2.83, 0.641, 19.666], [8.218, 9.429, 23.808], [2.65, 4.173, 19.78], [1.6, 2.355, 20.017], [8.121, 0.687, 19.796], [2.935, 4.166, 21.879], [0.528, 9.426, 23.884], [4.344, 9.425, 22.349], [4.052, 4.228, 18.276], [1.68, 0.674, 23.458], [1.863, 3.817, 14.914], [0.215, 7.679, 22.062], [7.959, 4.213, 19.776], [5.779, 9.428, 23.87], [8.219, 5.932, 23.81], [9.25, 9.396, 20.226], [8.189, 7.676, 21.855], [4.409, 0.652, 18.27], [2.879, 5.031, 12.86], [5.457, 0.678, 22.055], [0.216, 2.404, 18.494], [5.319, 9.248, 18.004], [3.152, 9.502, 12.497], [6.083, 2.192, 16.651], [8.452, 6.091, 12.161], [6.549, 7.521, 18.123], [9.389, 2.049, 13.265], [0.015, 9.746, 16.545], [7.928, 3.48, 16.314], [1.804, 0.345, 15.919], [5.968, 9.634, 16.122], [5.231, 1.774, 14.636], [2.626, 9.096, 15.976], [0.009, 9.324, 18.46], [8.286, 10.073, 14.862], [9.701, 4.205, 14.426], [3.161, 6.0, 15.415], [6.272, 3.376, 10.546], [0.908, 8.498, 11.398], [1.788, 7.52, 13.666], [9.331, 7.603, 18.275], [10.052, 8.042, 14.802], [9.213, 4.178, 18.202], [4.885, 9.722, 11.403], [8.634, 6.415, 14.296]]}, "structure_after_r2SCAN": {"cell_angstrom": [10.5, 10.5, 29.0], "elements": "O O O O O Si Si O Si Si Si O Si Si O O O Si O Si Si O O Si Si Si O O O O O Si O O O O O O O O Si O O O Si O O O O O O O O Si O O O Si Si O Si Si Si O Si O Si O O O O O Hf O O O Hf O Hf O O O O O O O Hf O O O Hf Hf O O O O Hf O O O O O O Hf Hf O Hf O Hf O O Hf O O Hf Hf O O Hf O Hf O Hf O Hf O Hf O O Hf O Hf O O Hf O O O O O O O Hf Hf O O O O Ce O Ce Sc O Ce O Sc O O O Ce O O O O O Ce Ce", "tags": "10101100000011110010110100110001001100111010000101011100101101001011011021122222121211221221222121211111111222211122211221121112221212122121121111111111111111111111111", "positions_angstrom": [[2.303, 5.216, 10.173], [6.463, 9.793, 5.113], [-0.078, 5.757, 16.001], [7.145, 3.904, 5.494], [7.02, 5.909, 9.929], [9.318, 0.782, 8.861], [5.062, 9.721, 5.951], [4.737, 3.018, 6.037], [2.286, 0.317, 6.031], [1.471, 7.931, 7.3], [6.609, 5.971, 8.386], [3.157, 4.156, 7.767], [2.12, 8.214, 12.263], [0.072, 4.231, 15.358], [1.171, 8.121, 8.867], [6.135, 4.367, 17.875], [5.326, 6.929, 8.012], [5.747, 4.28, 6.229], [10.06, 2.86, 16.118], [3.699, 2.698, 7.227], [0.046, 8.522, 9.957], [3.371, 10.446, 9.801], [3.79, 0.089, 5.395], [2.931, 4.777, 14.45], [8.681, 3.822, 6.062], [6.807, 9.943, 8.38], [9.358, 7.403, 9.983], [4.694, 1.72, 11.022], [4.597, 8.189, 5.842], [6.177, 4.528, 7.78], [0.676, 4.201, 8.406], [3.628, 1.513, 9.786], [8.748, 3.639, 7.682], [8.982, 10.395, 5.174], [7.129, 2.506, 14.207], [6.356, 9.272, 9.77], [1.889, 9.407, 6.742], [8.011, 6.479, 7.666], [9.757, 2.171, 9.564], [7.673, 0.8, 8.77], [2.142, 4.064, 9.075], [4.516, 2.015, 8.446], [4.248, 3.864, 14.589], [9.978, 0.842, 7.39], [9.97, 1.032, 5.774], [5.452, 10.163, 7.49], [8.366, 7.775, 5.351], [0.92, 7.623, 17.691], [2.732, 6.909, 7.048], [9.853, 9.972, 9.642], [0.962, 0.732, 5.167], [4.716, 4.9, 11.016], [6.696, 7.896, 14.102], [3.303, 5.598, 11.417], [9.45, 2.54, 5.415], [2.49, 1.681, 6.904], [-0.113, 0.34, 14.028], [7.912, 9.303, 5.692], [9.518, 9.739, 14.85], [7.505, 2.656, 11.388], [9.066, 6.73, 6.406], [8.58, 6.11, 10.568], [4.341, 6.862, 6.702], [4.889, 5.607, 5.797], [6.453, 9.418, 14.532], [9.337, 5.275, 5.724], [9.752, 3.671, 8.959], [5.752, 10.23, 13.253], [0.046, 7.358, 6.736], [2.404, 2.594, 9.758], [9.231, 4.715, 10.054], [7.828, 9.237, 7.326], [9.163, 9.523, 22.057], [1.117, 6.086, 19.714], [8.954, 0.892, 18.024], [-0.224, 0.774, 21.778], [6.494, 7.773, 23.148], [5.343, 2.523, 23.587], [3.903, 2.522, 22.068], [2.535, 9.515, 23.53], [6.41, 9.786, 19.0], [0.091, 6.024, 23.593], [6.354, 6.037, 19.758], [5.343, 6.027, 23.587], [0.18, 2.769, 12.129], [8.93, 2.602, 19.945], [6.495, 4.274, 23.153], [2.534, 6.018, 23.541], [3.678, 9.455, 19.831], [-0.224, 4.272, 21.781], [9.16, 2.524, 22.06], [2.265, 7.819, 19.418], [2.498, 0.772, 21.582], [5.023, 4.272, 21.771], [2.534, 2.514, 23.546], [3.007, 1.35, 14.819], [9.162, 6.024, 22.056], [3.67, 2.527, 19.912], [0.091, 2.521, 23.597], [3.263, 7.259, 11.442], [6.424, 2.389, 19.384], [1.157, 9.56, 19.489], [7.162, 5.423, 15.513], [4.832, 2.658, 18.18], [-0.305, 6.009, 18.236], [3.61, 7.681, 17.879], [1.49, 7.513, 15.583], [5.024, 7.77, 21.762], [3.906, 6.02, 22.067], [2.501, 7.76, 21.582], [7.782, 2.527, 23.525], [7.484, 7.809, 19.363], [1.23, 1.075, 17.677], [3.65, 6.032, 19.924], [1.243, 7.769, 23.167], [1.241, 4.268, 23.173], [7.751, 4.273, 21.568], [0.842, 4.273, 18.019], [4.91, 6.02, 18.324], [7.751, 0.778, 21.568], [6.492, 0.774, 23.151], [8.882, 5.974, 19.882], [2.405, 0.742, 19.392], [7.782, 9.524, 23.518], [2.23, 4.272, 19.498], [1.172, 2.457, 19.768], [7.682, 0.776, 19.51], [2.498, 4.261, 21.589], [0.092, 9.521, 23.594], [3.908, 9.52, 22.059], [3.616, 4.297, 17.987], [1.243, 0.77, 23.169], [1.545, 3.962, 14.79], [-0.221, 7.774, 21.773], [7.513, 4.303, 19.49], [5.343, 9.523, 23.581], [7.783, 6.027, 23.52], [8.814, 9.491, 19.927], [7.753, 7.771, 21.566], [3.96, 0.754, 17.966], [2.795, 5.097, 12.838], [5.021, 0.774, 21.766], [-0.211, 2.497, 18.264], [4.85, 9.333, 17.76], [3.047, 9.537, 12.458], [5.779, 2.135, 16.459], [8.372, 6.131, 12.121], [6.094, 7.626, 17.833], [9.243, 2.216, 13.046], [-0.324, 9.899, 16.301], [7.535, 3.462, 16.059], [1.445, 0.475, 15.707], [5.546, 9.739, 15.846], [4.877, 1.769, 14.477], [2.314, 9.236, 15.832], [-0.414, 9.424, 18.216], [7.942, 10.116, 14.714], [9.362, 4.295, 14.233], [2.892, 6.089, 15.41], [6.109, 3.392, 10.409], [0.823, 8.561, 11.349], [1.619, 7.527, 13.577], [8.883, 7.7, 17.972], [9.804, 8.157, 14.581], [8.789, 4.247, 17.929], [4.776, 9.63, 11.324], [8.372, 6.49, 14.268]]}, "run_times": ["melt and quench of 2 cells with the learned potential PET-MAD, 64 runs (167 atoms): 2,553 to 7,236 s each on 4 vCPUs (AMD EPYC, Intel Xeon).", "r²SCAN relaxation, 128 runs (167 atoms): 514 to 8,829 s each on 16 vCPUs (AMD EPYC, Intel Xeon).", "HSE06 single point, 4 runs (167 atoms): 463 to 1,348 s each on 16 vCPUs (AMD EPYC, Intel Xeon)."]}